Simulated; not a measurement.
{"formula": "GeV4Se8", "space_group": "I-4m2", "property": "surface energy and work function", "of": {"face": "(1 1 0)", "termination": "2 Se, with 2 Se at 0.16 Å and 2 V at 0.25 Å beneath it as cut"}, "method": {"name": "r²SCAN on a slab", "program": "dft", "known_error": "In our r²SCAN tests on four faces of Fe and Ni, work functions were 0.25 to 1.0 eV too low, and Fe's mean surface energy matched measurement; other magnets' are untested."}, "notes": ["The slab was started in the crystal's magnetic order, and no other was tried at the face.", "The surface stress is rough: in our test on one face of a metal, it went from 0.8 to 1.9 N/m with the mesh and the thickness.", "The moments are sizes, for each element's outermost atoms, however deep those lie. Each is within a sphere whose radius is about 0.4 of its atom's shortest bond, so a change in that bond at the face changes the value by that alone.", "The cut breaks 7.5 V–Se (2.65 Å) bonds per nm², for the two new faces together.", "The slab is bare and stoichiometric. A learned potential (PET-OMat) chose its cut and starting positions, from which r²SCAN relaxed it. A reconstruction may have been missed, and no other thickness was tried.", "The remaining notes are on the crystal's structure and ground state.", "Without a U, r²SCAN can turn an insulating sulfide or selenide with moments into a metal, as r²SCAN did GaV₄S₈ in our tests, though most such metals had no gap in HSE06 either.", "r²SCAN can give a metal moments that are too large, or that the real one lacks, and can choose the wrong order."], "caution": "Some of these results are doubtful; see the notes after them.", "values": {"surface_energy_J_per_m2": 0.24, "work_function_eV": 5.09, "tensile_surface_stress_averaged_over_directions_N_per_m": 0.3, "outer_atoms_move_out_from_slab_middle_A": {"Se": 0.06}, "moment_within_spheres_of_topmost_atoms_μB": {"V": 1.64}, "their_moment_within_spheres_in_the_crystal_μB": {"V": 1.78}}, "structure": {"cell": {"a": 7.421, "c": 10.172}, "sites": [["Ge", "2a", 0, 0, 0], ["V", "8i", 0.2261, 0, 0.3982], ["Se", "8i", 0.244, 0, 0.6343], ["Se", "8i", 0.2742, 0, 0.1343]], "relaxed_in": "r²SCAN", "starting_structure": "a calculated one from the Materials Project", "slab": {"atoms": 52, "thickness_A": 10.5, "surface_cell": {"a": 7.31, "b": 14.62, "gamma": 88.2}}}, "ground_state": {"method": "r²SCAN", "program": "dft", "energy_above_hull_meV_per_atom": 0, "magnetic_order": "ferromagnetic"}, "notes_on_the_results": {"notes": ["The atoms of so soft a crystal can stay where the learned potential left them, with forces under the limit, so the outer atoms' moves are unsure.", "The remaining notes are on the crystal's structure and ground state.", "The crystal's relaxation began in space group F-43m with 13 atoms in the primitive cell, and didn't keep that symmetry."]}, "run_times": {"this_property": ["The learned potential PET-OMat, first guess at the structure, which DFT may not use (13 atoms): 21 s on 4 vCPUs (Intel Xeon).", "The learned potential PET-OMat, screening and relaxations of candidate slabs, 3 runs (at most 96 atoms): from 36 s (1 face) to 6.4 min (13 faces) on 16 vCPUs (AMD EPYC), summing to 8.9 min.", "r²SCAN relaxation in a fixed cell, 4 runs (spin-polarised, cell with vacuum): from 81 s (39 atoms, 25 k-points, 7 steps) to 13 min (52 atoms, 15 k-points, 10 steps) on 16 vCPUs (AMD EPYC), summing to 22 min.", "r²SCAN single point, 8 runs (spin-polarised): from 82 s (13 atoms, 704 k-points) to 9.2 min (52 atoms, 40 k-points, cell with vacuum) on 16 vCPUs (AMD EPYC), summing to 31 min.", "r²SCAN single point with band energies (26 atoms, 64 k-points, bands at 13 k-points, spin-polarised, cell with vacuum): 3.3 min on 16 vCPUs (AMD EPYC).", "Together these used 18 vCPU-hours.", "These runs were for 4 cuts of its faces together."]}}